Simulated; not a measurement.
{"formula": "NiS", "space_group": "R3m", "property": "an error bar on a formation energy", "method": {"name": "BEEF-vdW's ensemble, starting from the crystal as relaxed in r²SCAN", "program": "VASP 6.6.1", "settings": {"compare": "elements"}, "run_in": "BEEF-vdW", "as_run": ["Energies in BEEF-vdW, by VASP. Each spread is one standard deviation over its ensemble of functionals, with the structures and densities held.", "The crystal was relaxed again in BEEF-vdW, from its ground state's magnetic order, and its volume grew by 2.4% and it lost its moments."], "by_quantity": ["formation energy: BEEF-vdW, with its ensemble's spread"], "in_general": "The crystal, its elements and competing phases are relaxed in BEEF-vdW, which has an ensemble of variants (Wellendorff et al., 2012). All variants are GGAs with the same dispersion, so their spread misses shared errors. Of our 124 nonmagnetic compounds, 65% had a measured enthalpy within one spread. BEEF-vdW's formation enthalpies averaged 0.18 eV per atom too shallow for insulators, 0.12 for carbides, nitrides and borides, and about right for intermetallics. VASP gives the energies, their parts, forces and stresses, and ASE makes the ensemble's members from the parts. Our own scripts step the structures to their minima, take differences between phases, and work out the members' spread and shares.", "caveats": ["The ground state's runs didn't search the filling of the open d or f shell, so a state of lower energy, perhaps with a gap, may have been missed."]}, "notes": ["Energies in BEEF-vdW, by VASP. Each spread is one standard deviation over its ensemble of functionals, with the structures and densities held.", "It wasn't set against any competing phase.", "All the ensemble's functionals are GGAs, so its spread leaves out what a U or exact exchange would do to d or f electrons with moments. Our 124 test compounds had no moments."], "structure": {"cell": {"a": 9.562, "c": 3.153}, "sites": [["Ni", "9b", 0.0874, 0.9126, 0], ["S", "9b", 0.2213, 0.7787, 0.1419]], "relaxed_in": "r²SCAN", "starting_structure": "a measured one from the Crystallography Open Database"}, "values": {"formation_energy_in_BEEF-vdW_in_eV_per_atom": -0.317, "spread_of_the_formation_energy_over_BEEF-vdW's_ensemble_in_eV_per_atom": 0.094}, "notes_on_the_results": {"notes": ["The crystal was relaxed again in BEEF-vdW, from its ground state's magnetic order, and its volume grew by 2.4% and it lost its moments.", "Formation energy: −0.317 eV per atom, with a spread of 0.094, from ferromagnetic fcc Ni (space group Fm-3m) and orthorhombic S₈ (space group Fddd)."], "on_the_method": {"uncertainty_of_the_calculation": {"formation energy": "0.09 eV per atom"}}}, "run_times": {"this_calculation": ["VASP, BEEF-vdW single point, 4 runs (12 atoms): from 56 s (3×3×3 k-mesh, spin-polarised, light settings) to 5.3 min (7×7×7 k-mesh, spin-polarised) on 16 vCPUs (AMD EPYC), summing to 16 min.", "The learned potential PET-OMat, finite-difference Hessian to precondition DFT's relaxation (12 atoms): 14 s on 4 vCPUs (AMD EPYC).", "VASP, BEEF-vdW relaxation (12 atoms, 5×5×5 k-mesh, 5 steps): 4.1 min on 16 vCPUs (AMD EPYC).", "VASP, BEEF-vdW single point with its error ensemble, 2 runs: 40 s (1 atom, 21×21×21 k-mesh, spin-polarised) and 3.8 min (12 atoms, 7×7×7 k-mesh) on 16 vCPUs (AMD EPYC).", "VASP, BEEF-vdW single point with its error ensemble (32 atoms, 32 k-points): 2.8 min on 32 vCPUs (AMD EPYC).", "Together these used 8.1 vCPU-hours."]}}